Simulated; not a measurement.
{"formula": "Cu3VO4", "space_group": "I-42m", "property": "vacancy", "of": {"defect": "Cu vacancy", "charge": 0}, "method": {"name": "r²SCAN supercell, relaxed in a fixed cell", "program": "dft", "known_error": "In 25 pure metals the vacancy's energy was 0.3 eV from the measured one on average and up to 1.1 eV off, and five vacancies other than O's in compounds with a gap were 0.2 to 1.1 eV too low; no alloy or metallic compound was checked, and of magnetic compounds only two oxides, whose O vacancies were 0.3 and 0.9 eV too high."}, "notes": ["Only the neutral defect was calculated, though in a crystal with a gap a charged one may cost less.", "An element's sites are numbered in the order in which the structure lists them.", "The remaining notes are on the crystal's structure and ground state.", "A real form can lie above another if it is made at high pressure or temperature. DFT can also misrank two forms, as r²SCAN puts rutile above anatase, and hcp Co above bcc.", "r²SCAN binds monovalent Cu in oxides too weakly against divalent Cu and the metal, by about 0.1 eV for each Cu atom in our test against measurement. So it makes Cu₂O unstable against CuO and Cu, though the real one is stable.", "r²SCAN puts Cu's and Ag's filled d levels too high, so such a compound's gap is typically 0.8 to 1.5 eV too narrow, and can close."], "caution": "The crystal's structure or ground state is in some doubt; see the notes after the results.", "structure": {"cell": {"a": 4.535, "c": 8.928}, "sites": [["Cu", "2a", 0, 0, 0], ["Cu", "4d", 0, 0.5, 0.25], ["V", "2b", 0, 0, 0.5], ["O", "8i", 0.2242, 0.2242, 0.3866]], "relaxed_in": "r²SCAN", "starting_structure": "a calculated one from the Materials Project"}, "values": {"formation_energy_with_its_atom_put_in_its_element_eV": null, "element_as": null, "change_of_net_moment_muB": null}, "ground_state": {"method": "r²SCAN", "program": "dft", "energy_above_hull_meV_per_atom": 53, "magnetic_order": "none"}, "notes_on_the_results": {"notes": ["Its energy isn't settled. Of the 41 atoms over 5.0 Å away, it moves 4 by more than the 0.5 Å that is allowed. The largest such move is Cu's 0.63 Å, so the supercell may be too small for it, or the crystal unstable. The crystal itself has a lower form, into which the defect lets it relax. With the atom put back, the supercell of 80 atoms relaxes to 11 meV per atom under the crystal, or 0.92 eV in all. There Cu has moved furthest, by 0.65 Å, and to within 0.1 Å the space group is P1. In a supercell of 80 atoms that repeats every 10.0 Å, the calculation gave −0.29 eV for the vacancy on Cu1, against fcc Cu (space group Fm-3m). That is after 0.03 eV was taken off, by an estimate, for electrons or holes that crowd the bands. The vacancy is set against the supercell relaxed without it, which lies 0.92 eV under the undistorted crystal. The cell's net moment changed by 0.96 μB. A lone vacancy's energy in this crystal may be very different, so nothing here counts as a value. A learned potential (PET-OMat) finds the crystal itself ready to distort, as DFT does, so DFT started from the undistorted crystal. Other minima weren't looked for, and one may be lower.", "The remaining notes are on the crystal's structure and ground state.", "Another structure of this formula, one built by analogy with a form of Ag₃VO₄, in space group C2/c, lies 24 meV per atom below the crystal."]}, "run_times": {"this_property": ["The learned potential PET-OMat, relaxations of a supercell with a vacancy (79 atoms, 2 defect positions): 3.1 min on 16 vCPUs (AMD EPYC).", "r²SCAN relaxation in a fixed cell, 5 runs (18 k-points): from 3.2 min (79 atoms, 10 steps) to 5.8 min (80 atoms, 17 steps) on 16 vCPUs (AMD EPYC), summing to 20 min.", "r²SCAN single point, 7 runs: from 1.9 min (79 atoms, 18 k-points, spin-polarised) to 5.5 min (79 atoms, 48 k-points, spin-polarised) on 16 vCPUs (AMD EPYC), summing to 23 min.", "r²SCAN single point, 2 runs (8 atoms): 17 s (180 k-points) and 33 s (480 k-points) on 4 vCPUs (AMD EPYC).", "Together these used 12 vCPU-hours.", "Its runs, timed or not, include those on the perfect crystal, but not any shared ones behind its element's energy."]}}